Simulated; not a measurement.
{"material": "amorphous SiO₂/largely crystalline HfO₂ with an oxide layer of 75% B and 25% Sn", "family": "dipole layers between amorphous silica and largely crystalline hafnia", "design": {"dopant": "Sn", "codopant": "B", "share": 75}, "added_cations_1e14_per_cm2": {"B": 5.44, "Sn": 1.81}, "method": "Learned potentials made this structure. NEP89 quenched the two films, and PET-MAD relaxed them, and then, with every mass set to 25 u, melted the middle of the stack at 5000 K, held it at 3200 K for 4.5 ps, cooled it to 1400 K in 9 ps and then to 100 K, and relaxed it. r²SCAN at 500 eV (PAW, Γ point, dipole correction) then relaxed it for up to 12 steps, towards 0.12 eV/Å. Atoms tagged 0 stayed where the potentials put them, and those tagged 2 moved as one body. The undoped stacks' and crystalline oxides' values were calculated beforehand in the DFT code, with the same PAW files. A threshold shift is the vacuum step of a blank, which is the same stack with a layer of HfO₂, less this stack's.", "check_against_measurements": "This method missed its check: for six elements, differences between mean shifts were 0.32 V off, where 0.25 was allowed and predicting no change gives 0.44. That supports a large change's direction, and not its size. The other quantities are unchecked. No measured shift was compared for B. No measured shift was compared for Sn.", "limits": "There is no silicon channel, gate metal or fixed charge, and the layer was put at the interface by hand. The potentials have no explicit long-range electrostatics. PET-MAD's energies favour large dipoles more than r²SCAN's do, so it probably exaggerates differences between layers. The slab's free faces can set its gap. The melt's height is fixed by an assumed volume for each oxide, which the added thickness mostly repeats.", "note": "This is one small glass. Its step scatters from glass to glass by 0.6 to 1.2 V, depending on the layer, so only the mean of many is a prediction. A state's shares are as the DFT code divides it among the atoms, and another division would give other shares.", "zero_of_the_shifts": "The blank only adds HfO₂ to HfO₂, which should shift nothing, yet its vacuum step lies 0.26 ± 0.05 V from that of the stack with no layer, for an unknown cause. So the zero of these shifts is unsure by about that much, and those from the blank were mostly more negative than the measured ones. This layer's mean shift is negative from the blank and positive from the stack with no layer, so the calculation doesn't show which way it moves a threshold.", "threshold_shift_of_all_cells_V": {"mean": -0.013, "standard_error": 0.08, "cells": 111, "mean_from_the_stack_with_no_layer": 0.24}, "r2SCAN": {"vacuum_step_hafnia_less_silica_eV": -0.89, "slab_gap_eV": 3.765, "highest_filled_state_shares": {"O": 0.95, "Si": 0.0, "Hf": 0.05, "B": 0.0, "Sn": 0.0}, "lowest_empty_state_shares": {"O": 0.52, "Si": 0.01, "Hf": 0.18, "B": 0.02, "Sn": 0.27}, "threshold_shift_V": -0.078, "largest_force_left_eV_per_angstrom": 0.073, "dopants": {"B": {"effective_coordination_number": 3.12, "oxygen_bond_angstrom": 1.388, "share_of_its_oxygens_on_Si": 0.11, "share_of_its_oxygens_on_Hf": 0.83}, "Sn": {"effective_coordination_number": 5.47, "oxygen_bond_angstrom": 2.066, "share_of_its_oxygens_on_Si": 0.08, "share_of_its_oxygens_on_Hf": 0.92}}, "Si_O_Si_bridges": 44, "oxygens_on_one_Si": 8, "O_O_bonds": 0}, "structure_from_the_learned_potentials": {"cell_angstrom": [10.5, 10.5, 29.0], "elements": "O O O Si O O Si O O Si Si Si O O Si Si O Si O Si O Si Si Si O O Si O Si O O O Si Si O O Si O O Si O O Si O O O O O O O O O O Si O Si Si O O Si O O O O O O O O Si O O O O Hf Hf O O O O O O O O Hf Hf O O Hf O O O Hf O O O O Hf Hf O O O O Hf O Hf O O O Hf O Hf Hf O O O O O Hf Hf Hf O O O Hf Hf O O Hf O Hf O O O Hf O Hf O O O O Hf O Hf O O B O B O O B O B Sn O O O Sn O B O B O O O", "tags": "011011110011110001000010000011011101011110111101000011001110011110001010212112212221211212111111112222111222212212111221122122111222221121122211111111111111111111111", "positions_angstrom": [[9.99, 1.163, 5.475], [7.134, 1.041, 11.06], [3.012, 7.533, 15.793], [6.334, 0.602, 7.265], [10.325, 8.179, 9.407], [9.409, 4.785, 11.658], [2.124, 3.693, 14.006], [0.555, 9.547, 11.415], [8.33, 4.993, 7.967], [7.31, 4.896, 9.231], [0.087, 1.744, 9.356], [4.282, 8.779, 9.873], [8.327, 9.278, 10.56], [0.255, 2.86, 10.489], [10.016, 8.405, 7.855], [2.273, 7.023, 7.085], [2.165, 5.665, 6.187], [8.457, 6.074, 11.671], [5.89, 4.426, 8.551], [10.462, 2.546, 6.264], [2.137, 4.033, 8.256], [7.879, 7.685, 6.041], [3.974, 4.717, 11.982], [8.198, 4.75, 6.35], [9.816, 9.944, 7.355], [5.176, 10.099, 6.713], [4.969, 8.501, 6.935], [7.59, 0.715, 6.246], [6.666, 2.59, 11.241], [7.599, 6.117, 10.255], [8.616, 7.689, 7.479], [5.026, 2.254, 11.162], [0.353, 4.161, 11.418], [9.785, 8.638, 10.861], [2.608, 6.528, 8.61], [7.424, 3.534, 10.184], [9.007, 10.452, 6.03], [3.62, 4.65, 10.401], [6.072, 4.69, 14.444], [7.896, 0.191, 9.945], [2.886, 0.537, 11.627], [3.49, 7.952, 6.49], [3.954, 7.492, 12.572], [9.421, 7.38, 11.815], [9.223, 0.989, 9.624], [5.585, 4.877, 12.088], [8.546, 9.016, 5.278], [0.936, 3.753, 12.879], [6.987, 0.029, 8.63], [0.841, 7.789, 7.134], [8.214, 6.169, 5.508], [1.482, 3.083, 5.903], [4.426, 7.688, 11.04], [4.519, 0.732, 11.533], [6.249, 7.796, 6.197], [5.566, 3.624, 7.152], [2.394, 5.133, 9.444], [7.52, 5.87, 12.975], [1.33, 0.736, 9.505], [2.477, 4.132, 6.671], [10.492, 2.224, 7.847], [7.133, 2.824, 12.769], [4.965, 10.165, 10.386], [2.692, 9.113, 9.783], [3.269, 6.05, 12.612], [5.664, 2.043, 7.465], [4.088, 3.887, 6.524], [4.992, 8.235, 8.524], [1.847, 10.215, 10.631], [6.736, 4.058, 6.104], [1.172, 5.248, 10.509], [9.41, 3.754, 5.92], [3.557, 0.508, 21.708], [8.763, 0.643, 19.63], [2.144, 5.765, 22.193], [7.696, 8.254, 17.558], [6.766, 6.461, 19.752], [8.765, 2.266, 23.673], [8.767, 9.262, 23.674], [10.216, 6.852, 19.017], [1.029, 0.515, 21.908], [6.28, 4.016, 21.908], [0.707, 9.266, 23.72], [3.83, 3.774, 19.637], [10.061, 0.514, 23.3], [2.822, 3.802, 17.829], [3.262, 10.43, 15.245], [2.145, 9.264, 22.194], [2.274, 2.409, 14.982], [8.766, 5.766, 23.675], [8.833, 1.024, 15.048], [8.31, 7.662, 19.312], [7.284, 2.084, 19.96], [10.189, 1.919, 19.728], [5.654, 2.314, 15.038], [6.554, 10.153, 15.225], [4.854, 7.144, 19.747], [4.9, 9.328, 14.497], [8.808, 7.509, 21.716], [3.515, 9.262, 23.666], [8.809, 0.51, 21.717], [0.707, 2.266, 23.721], [1.855, 9.114, 14.938], [2.183, 9.396, 20.025], [9.738, 10.497, 16.664], [6.281, 0.517, 21.908], [3.556, 4.012, 21.71], [1.028, 4.015, 21.905], [4.808, 7.515, 23.295], [0.662, 8.948, 16.593], [7.397, 9.266, 22.201], [2.143, 2.266, 22.193], [8.659, 0.081, 12.975], [5.955, 2.265, 23.721], [7.71, 9.35, 20.121], [10.033, 9.662, 18.738], [4.89, 1.82, 19.859], [4.808, 0.514, 23.294], [10.061, 4.014, 23.299], [3.672, 1.864, 16.305], [2.578, 1.188, 17.861], [1.03, 7.514, 21.907], [6.282, 7.516, 21.91], [1.007, 2.623, 18.496], [4.808, 4.014, 23.294], [5.955, 5.764, 23.722], [7.989, 0.475, 17.691], [7.08, 1.144, 13.848], [4.245, 6.759, 17.716], [7.395, 2.266, 22.2], [3.514, 2.263, 23.664], [3.516, 5.766, 23.665], [0.708, 5.764, 23.72], [10.061, 7.514, 23.299], [0.207, 4.505, 18.463], [1.187, 8.46, 18.509], [3.558, 7.51, 21.709], [4.977, 0.66, 17.5], [5.118, 9.099, 19.302], [8.806, 4.013, 21.717], [7.396, 5.766, 22.202], [5.955, 9.267, 23.721], [3.718, 0.156, 19.266], [4.414, 3.956, 15.988], [5.033, 8.572, 16.401], [6.049, 2.522, 19.533], [5.758, 3.74, 19.003], [9.433, 0.225, 14.041], [5.266, 7.686, 13.499], [0.08, 10.091, 14.47], [3.838, 7.995, 16.965], [2.937, 8.609, 13.242], [5.422, 3.677, 15.082], [3.005, 5.471, 16.591], [5.252, 0.301, 12.978], [3.059, 8.895, 17.774], [2.341, 2.418, 20.078], [6.382, 9.756, 17.354], [3.431, 5.725, 19.966], [6.419, 5.096, 13.183], [1.964, 4.995, 14.979], [0.454, 5.8, 18.408], [3.461, 3.6, 13.033], [0.145, 1.573, 17.032], [1.534, 6.406, 17.772]]}, "structure_after_r2SCAN": {"cell_angstrom": [10.5, 10.5, 29.0], "elements": "O O O Si O O Si O O Si Si Si O O Si Si O Si O Si O Si Si Si O O Si O Si O O O Si Si O O Si O O Si O O Si O O O O O O O O O O Si O Si Si O O Si O O O O O O O O Si O O O O Hf Hf O O O O O O O O Hf Hf O O Hf O O O Hf O O O O Hf Hf O O O O Hf O Hf O O O Hf O Hf Hf O O O O O Hf Hf Hf O O O Hf Hf O O Hf O Hf O O O Hf O Hf O O O O Hf O Hf O O B O B O O B O B Sn O O O Sn O B O B O O O", "tags": "011011110011110001000010000011011101011110111101000011001110011110001010212112212221211212111111112222111222212212111221122122111222221121122211111111111111111111111", "positions_angstrom": [[9.99, 1.163, 5.475], [7.106, 1.066, 11.045], [3.028, 7.707, 15.707], [6.334, 0.602, 7.265], [10.32, 8.189, 9.406], [9.377, 4.804, 11.618], [2.099, 3.806, 13.982], [0.554, 9.569, 11.403], [8.33, 4.993, 7.967], [7.31, 4.896, 9.231], [0.081, 1.756, 9.359], [4.285, 8.81, 9.861], [8.326, 9.299, 10.563], [0.259, 2.866, 10.497], [10.016, 8.405, 7.855], [2.273, 7.023, 7.085], [2.165, 5.665, 6.187], [8.453, 6.11, 11.645], [5.89, 4.426, 8.551], [10.462, 2.546, 6.264], [2.137, 4.033, 8.256], [7.879, 7.685, 6.041], [3.953, 4.801, 11.97], [8.198, 4.75, 6.35], [9.816, 9.944, 7.355], [5.176, 10.099, 6.713], [4.969, 8.501, 6.935], [7.59, 0.715, 6.246], [6.64, 2.615, 11.203], [7.586, 6.134, 10.236], [8.616, 7.689, 7.479], [5.003, 2.3, 11.108], [0.329, 4.192, 11.394], [9.787, 8.662, 10.854], [2.608, 6.528, 8.61], [7.437, 3.534, 10.157], [9.007, 10.452, 6.03], [3.607, 4.683, 10.393], [6.084, 4.787, 14.427], [7.889, 0.209, 9.948], [2.87, 0.586, 11.59], [3.49, 7.952, 6.49], [3.934, 7.56, 12.556], [9.434, 7.4, 11.802], [9.212, 1.013, 9.633], [5.557, 4.985, 12.082], [8.546, 9.016, 5.278], [0.913, 3.838, 12.862], [6.987, 0.029, 8.63], [0.841, 7.789, 7.134], [8.214, 6.169, 5.508], [1.482, 3.083, 5.903], [4.463, 7.744, 11.042], [4.501, 0.78, 11.495], [6.249, 7.796, 6.197], [5.566, 3.624, 7.152], [2.38, 5.14, 9.435], [7.516, 5.952, 12.948], [1.316, 0.739, 9.481], [2.477, 4.132, 6.671], [10.492, 2.224, 7.847], [7.081, 2.902, 12.724], [4.944, 10.216, 10.343], [2.689, 9.121, 9.781], [3.217, 6.134, 12.564], [5.664, 2.043, 7.465], [4.088, 3.887, 6.524], [4.992, 8.235, 8.524], [1.845, 10.234, 10.612], [6.736, 4.058, 6.104], [1.141, 5.266, 10.472], [9.41, 3.754, 5.92], [3.491, 0.702, 21.623], [8.724, 0.836, 19.548], [2.079, 5.959, 22.108], [7.685, 8.444, 17.491], [6.722, 6.656, 19.672], [8.7, 2.46, 23.587], [8.701, 9.456, 23.588], [10.182, 7.036, 18.924], [0.964, 0.71, 21.822], [6.215, 4.211, 21.823], [0.642, 9.46, 23.634], [3.782, 3.959, 19.562], [9.995, 0.709, 23.214], [2.772, 3.989, 17.771], [3.249, 10.561, 15.185], [2.08, 9.459, 22.108], [2.218, 2.535, 14.969], [8.7, 5.961, 23.59], [8.81, 1.191, 14.972], [8.277, 7.841, 19.239], [7.229, 2.263, 19.871], [10.152, 2.11, 19.663], [5.637, 2.426, 15.012], [6.526, 10.257, 15.182], [4.809, 7.337, 19.686], [4.864, 9.397, 14.479], [8.743, 7.704, 21.63], [3.45, 9.457, 23.581], [8.743, 0.704, 21.631], [0.641, 2.46, 23.635], [1.817, 9.281, 14.855], [2.124, 9.584, 19.95], [9.701, 10.659, 16.589], [6.216, 0.712, 21.822], [3.49, 4.206, 21.624], [0.962, 4.209, 21.82], [4.743, 7.709, 23.209], [0.644, 9.128, 16.51], [7.331, 9.46, 22.115], [2.078, 2.46, 22.107], [8.631, 0.174, 12.929], [5.889, 2.459, 23.636], [7.672, 9.535, 20.033], [9.997, 9.849, 18.656], [4.837, 2.01, 19.776], [4.742, 0.708, 23.208], [9.995, 4.208, 23.214], [3.654, 1.991, 16.247], [2.535, 1.36, 17.801], [0.965, 7.708, 21.821], [6.216, 7.711, 21.824], [0.947, 2.812, 18.416], [4.743, 4.209, 23.208], [5.89, 5.959, 23.636], [7.949, 0.666, 17.614], [7.042, 1.236, 13.815], [4.221, 6.91, 17.642], [7.33, 2.46, 22.114], [3.448, 2.457, 23.578], [3.45, 5.96, 23.579], [0.643, 5.958, 23.634], [9.995, 7.708, 23.213], [0.143, 4.691, 18.351], [1.141, 8.634, 18.429], [3.492, 7.705, 21.623], [4.945, 0.826, 17.454], [5.07, 9.289, 19.255], [8.74, 4.208, 21.631], [7.33, 5.96, 22.116], [5.89, 9.461, 23.635], [3.665, 0.351, 19.216], [4.39, 4.09, 15.94], [5.022, 8.733, 16.394], [6.0, 2.712, 19.439], [5.706, 3.925, 18.902], [9.421, 0.39, 13.97], [5.225, 7.73, 13.514], [0.098, 10.301, 14.381], [3.811, 8.153, 16.914], [2.93, 8.709, 13.187], [5.413, 3.792, 15.062], [2.988, 5.631, 16.528], [5.224, 0.363, 12.94], [3.018, 9.036, 17.717], [2.287, 2.612, 19.994], [6.36, 9.933, 17.315], [3.395, 5.915, 19.882], [6.404, 5.195, 13.167], [1.957, 5.134, 14.919], [0.407, 5.983, 18.297], [3.445, 3.688, 13.024], [0.102, 1.729, 16.966], [1.484, 6.581, 17.654]]}, "run_times": ["melt and quench of 2 cells with the learned potential PET-MAD, 64 runs (165 atoms): 3,891 to 7,274 s each on 4 vCPUs (AMD EPYC).", "r²SCAN relaxation, 127 runs (165 atoms): 132 to 909 s each on 16 vCPUs (AMD EPYC, Intel Xeon).", "HSE06 single point, 4 runs (165 atoms): 714 to 772 s each on 16 vCPUs (Intel Xeon)."]}